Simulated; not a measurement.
{"material": "Sn(100) on TaSi₂(10−11) (C40 structure)", "family": "metal films on silicides and a germanide", "design": {"metal": "Sn(100)", "substrate": "TaSi2(10-11)"}, "interface": "Sn(100) on TaSi₂(10−11) (C40 structure)", "metal_structure": "β-tin", "model": "A clean film on a clean face, at 0 K. It is strained to a common cell with at least six of its atoms to a layer, and never to a smaller one or a multiple of that, even where the two lattices match, so it usually meets the face at many different sites. The work of adhesion is the work to part them, or twice the metal's surface energy if that is less. The contact angle follows from it by the Young–Dupré equation.", "method": "r²SCAN+rVV10 with PAW at 450 eV, in the DFT code. The learned potential PET-MAD searched for the face's reconstruction and the film's placing, and DFT relaxed the lowest that it found, with the ceramic's lower half held and the film's outer layers rigid. There is no dipole correction. Each material's crystal and surface energy, and an insulator's band edges, were calculated once beforehand, and aren't among this design's timed runs.", "check_against_measurements": {"summary": "No measurement of wetting was found for these crystals, so the values are unchecked. On insulating oxides and halides, the same method's changes were 0.73 J/m² off, against 0.84 for predicting none.", "properties": {}}, "caution": "Some of these results are doubtful; see the notes after them.", "work_of_adhesion_J_per_m2": 1.19, "work_to_part_J_per_m2": 1.73, "work_to_part_before_sides_relax_J_per_m2": 2.14, "work_to_part_by_PET_MAD_J_per_m2": 1.52, "contact_angle_degrees": 0, "metal_surface_energy_J_per_m2": 0.59, "ceramic_surface_energy_mean_of_both_faces_J_per_m2": 2.44, "first_layer_above_highest_ceramic_atom_angstrom": 1.77, "first_layer_to_nearest_ceramic_atom": {"Sn–Si": {"least_angstrom": 2.65, "mean_angstrom": 2.9}, "Sn–Ta": {"least_angstrom": 2.86, "mean_angstrom": 3.15}}, "in_the_top_angstrom_of_a_cell_of_the_bare_face": "2 Si and 1 Ta", "area_angstrom2": 110.8, "film_principal_strains": [0.0671, -0.0653], "angle_as_laid_between_film_shortest_in_plane_bond_and_face_shortest_repeat_degrees": 44.7, "k_mesh": [3, 2, 1], "crystals": ["TaSi₂ is indexed in P6422, with a = 4.767 Å, c = 6.556 Å, as DFT relaxed it. It started from the Crystallography Open Database's entry 1532207, which PET-MAD relaxed first."], "structure_relaxed_by_PET_MAD": {"cell_angstrom": [[-6.704, -4.556, 0.0], [10.908, -9.112, 0.0], [0.0, 0.0, 31.784]], "elements": ["Si", "Si", "Si", "Si", "Si", "Si", "Si", "Si", "Si", "Si", "Si", "Si", "Ta", "Ta", "Ta", "Ta", "Ta", "Ta", "Ta", "Ta", "Ta", "Si", "Si", "Si", "Si", "Si", "Si", "Si", "Si", "Si", "Si", "Si", "Si", "Si", "Si", "Si", "Si", "Si", "Si", "Ta", "Ta", "Ta", "Ta", "Ta", "Ta", "Ta", "Ta", "Ta", "Si", "Si", "Si", "Si", "Si", "Si", "Si", "Si", "Si", "Si", "Si", "Si", "Si", "Si", "Si", "Si", "Si", "Si", "Ta", "Ta", "Ta", "Ta", "Ta", "Ta", "Ta", "Ta", "Ta", "Si", "Si", "Si", "Si", "Si", "Si", "Sn", "Sn", "Sn", "Sn", "Sn", "Sn", "Sn", "Sn", "Sn", "Sn", "Sn", "Sn", "Sn", "Sn", "Sn", "Sn", "Sn", "Sn", "Sn", "Sn", "Sn", "Sn", "Sn", "Sn", "Sn", "Sn", "Sn", "Sn", "Sn", "Sn", "Sn", "Sn", "Sn", "Sn", "Sn", "Sn", "Sn", "Sn", "Sn", "Sn", "Sn", "Sn", "Sn", "Sn", "Sn", "Sn", "Sn", "Sn"], "positions_angstrom": [[1.643, -8.178, 5.619], [0.242, -3.622, 5.619], [9.749, -8.178, 5.619], [-0.292, -9.521, 5.5], [-1.694, -4.965, 5.5], [7.813, -9.521, 5.5], [3.077, -3.959, 6.242], [-5.029, -3.959, 6.242], [4.478, -8.515, 6.242], [-1.061, -6.675, 6.922], [-2.463, -2.119, 6.922], [7.044, -6.675, 6.922], [1.32, -5.803, 6.799], [-0.082, -1.247, 6.799], [2.721, -10.358, 6.799], [-3.546, -6.047, 7.307], [5.961, -10.603, 7.307], [4.559, -6.047, 7.307], [0.306, -8.611, 8.021], [-1.096, -4.055, 8.021], [8.411, -8.611, 8.021], [1.387, -3.316, 7.916], [4.19, -12.428, 7.916], [2.788, -7.872, 7.916], [-2.238, -8.169, 8.404], [-3.64, -3.614, 8.404], [5.867, -8.169, 8.404], [-5.385, -5.336, 9.058], [4.122, -9.892, 9.058], [2.72, -5.336, 9.058], [0.293, -6.053, 9.158], [-1.108, -1.497, 9.158], [1.695, -10.609, 9.158], [-2.153, -5.642, 9.733], [7.354, -10.197, 9.733], [5.953, -5.642, 9.733], [1.706, -8.262, 10.234], [0.304, -3.706, 10.234], [9.811, -8.262, 10.234], [2.772, -2.887, 10.262], [5.576, -11.999, 10.262], [4.174, -7.443, 10.262], [-0.775, -7.722, 10.848], [-2.173, -3.162, 10.846], [7.333, -7.721, 10.86], [1.69, -5.71, 11.434], [0.279, -1.156, 11.455], [3.085, -10.266, 11.456], [-3.929, -4.997, 11.45], [5.581, -9.554, 11.463], [4.187, -4.992, 11.444], [-0.8, -5.232, 11.961], [8.696, -9.792, 11.965], [0.584, -9.779, 11.972], [-2.582, -6.954, 12.542], [6.894, -11.528, 12.528], [5.49, -6.965, 12.532], [1.698, -3.141, 12.607], [4.487, -12.267, 12.614], [3.071, -7.711, 12.603], [0.615, -7.273, 13.242], [-0.733, -2.738, 13.273], [2.064, -11.862, 13.247], [-4.987, -5.342, 13.802], [4.52, -9.85, 13.847], [3.113, -5.281, 13.726], [-1.172, -9.059, 13.746], [-2.564, -4.512, 13.687], [6.932, -9.066, 13.699], [0.619, -4.787, 14.3], [10.139, -9.339, 14.37], [2.004, -9.314, 14.345], [3.119, -2.817, 14.863], [5.893, -11.948, 14.873], [4.492, -7.342, 14.879], [-1.179, -6.533, 14.856], [-2.612, -1.996, 14.682], [6.925, -6.566, 14.688], [2.023, -6.818, 15.238], [0.595, -2.356, 15.406], [3.391, -11.413, 15.326], [0.474, -6.001, 17.237], [0.1, -8.88, 16.713], [5.552, -10.592, 17.37], [-0.497, -12.231, 17.238], [4.784, -13.585, 17.16], [-7.504, -7.934, 17.618], [-4.272, -6.99, 17.681], [-2.74, -9.595, 16.648], [2.207, -11.246, 17.684], [-3.522, -13.074, 17.25], [1.848, -14.402, 17.083], [1.033, -18.291, 16.472], [-2.708, -4.288, 20.416], [-3.008, -7.436, 20.441], [2.854, -8.645, 20.411], [-3.564, -10.282, 19.516], [2.384, -11.888, 20.532], [1.895, -14.884, 20.382], [-6.603, -10.417, 20.375], [-0.242, -8.905, 20.381], [-1.19, -14.961, 20.339], [-0.8, -11.852, 20.272], [5.09, -13.452, 20.303], [-6.212, -7.346, 20.376], [0.013, -6.449, 23.35], [-0.404, -9.486, 23.35], [5.467, -11.005, 23.35], [-0.82, -12.523, 23.35], [5.051, -14.042, 23.35], [-6.274, -7.967, 23.35], [-3.027, -6.449, 23.35], [-3.443, -9.486, 23.35], [2.428, -11.005, 23.35], [-3.86, -12.523, 23.35], [2.011, -14.042, 23.35], [1.595, -17.079, 23.35], [-2.714, -4.171, 26.284], [-3.131, -7.208, 26.284], [2.74, -8.727, 26.284], [-3.547, -10.245, 26.284], [2.324, -11.764, 26.284], [1.907, -14.801, 26.284], [-6.587, -10.245, 26.284], [-0.3, -8.727, 26.284], [-1.132, -14.801, 26.284], [-0.716, -11.764, 26.284], [5.155, -13.283, 26.284], [-6.17, -7.208, 26.284]]}, "structure_relaxed_by_DFT": {"cell_angstrom": [[-6.704, -4.556, 0.0], [10.908, -9.112, 0.0], [0.0, 0.0, 31.784]], "elements": ["Si", "Si", "Si", "Si", "Si", "Si", "Si", "Si", "Si", "Si", "Si", "Si", "Ta", "Ta", "Ta", "Ta", "Ta", "Ta", "Ta", "Ta", "Ta", "Si", "Si", "Si", "Si", "Si", "Si", "Si", "Si", "Si", "Si", "Si", "Si", "Si", "Si", "Si", "Si", "Si", "Si", "Ta", "Ta", "Ta", "Ta", "Ta", "Ta", "Ta", "Ta", "Ta", "Si", "Si", "Si", "Si", "Si", "Si", "Si", "Si", "Si", "Si", "Si", "Si", "Si", "Si", "Si", "Si", "Si", "Si", "Ta", "Ta", "Ta", "Ta", "Ta", "Ta", "Ta", "Ta", "Ta", "Si", "Si", "Si", "Si", "Si", "Si", "Sn", "Sn", "Sn", "Sn", "Sn", "Sn", "Sn", "Sn", "Sn", "Sn", "Sn", "Sn", "Sn", "Sn", "Sn", "Sn", "Sn", "Sn", "Sn", "Sn", "Sn", "Sn", "Sn", "Sn", "Sn", "Sn", "Sn", "Sn", "Sn", "Sn", "Sn", "Sn", "Sn", "Sn", "Sn", "Sn", "Sn", "Sn", "Sn", "Sn", "Sn", "Sn", "Sn", "Sn", "Sn", "Sn", "Sn", "Sn"], "positions_angstrom": [[1.643, -8.178, 5.619], [0.242, -3.622, 5.619], [9.749, -8.178, 5.619], [-0.292, -9.521, 5.5], [-1.694, -4.965, 5.5], [7.813, -9.521, 5.5], [3.077, -3.959, 6.242], [-5.029, -3.959, 6.242], [4.478, -8.515, 6.242], [-1.061, -6.675, 6.922], [-2.463, -2.119, 6.922], [7.044, -6.675, 6.922], [1.32, -5.803, 6.799], [-0.082, -1.247, 6.799], [2.721, -10.358, 6.799], [-3.546, -6.047, 7.307], [5.961, -10.603, 7.307], [4.559, -6.047, 7.307], [0.306, -8.611, 8.021], [-1.096, -4.055, 8.021], [8.411, -8.611, 8.021], [1.387, -3.316, 7.916], [4.19, -12.428, 7.916], [2.788, -7.872, 7.916], [-2.238, -8.169, 8.404], [-3.64, -3.614, 8.404], [5.867, -8.169, 8.404], [-5.385, -5.336, 9.058], [4.122, -9.892, 9.058], [2.72, -5.336, 9.058], [0.293, -6.053, 9.158], [-1.108, -1.497, 9.158], [1.695, -10.609, 9.158], [-2.153, -5.642, 9.733], [7.354, -10.197, 9.733], [5.953, -5.642, 9.733], [1.706, -8.262, 10.234], [0.304, -3.706, 10.234], [9.811, -8.262, 10.234], [2.772, -2.887, 10.262], [5.576, -11.999, 10.262], [4.174, -7.443, 10.262], [-0.768, -7.718, 10.866], [-2.175, -3.155, 10.852], [7.337, -7.714, 10.864], [1.693, -5.713, 11.474], [0.29, -1.161, 11.481], [3.097, -10.274, 11.49], [-3.914, -4.991, 11.471], [5.595, -9.549, 11.479], [4.198, -4.989, 11.465], [-0.812, -5.222, 11.952], [8.696, -9.782, 11.963], [0.59, -9.778, 11.981], [-2.568, -6.937, 12.552], [6.924, -11.502, 12.546], [5.519, -6.942, 12.537], [1.711, -3.152, 12.619], [4.515, -12.29, 12.636], [3.098, -7.736, 12.622], [0.626, -7.284, 13.286], [-0.745, -2.729, 13.315], [2.074, -11.863, 13.294], [-4.978, -5.393, 13.82], [4.549, -9.897, 13.893], [3.133, -5.305, 13.766], [-1.15, -9.055, 13.786], [-2.559, -4.503, 13.726], [6.954, -9.049, 13.715], [0.639, -4.796, 14.273], [10.171, -9.343, 14.378], [2.04, -9.311, 14.358], [3.14, -2.863, 14.858], [5.93, -12.018, 14.879], [4.524, -7.385, 14.873], [-1.173, -6.502, 14.918], [-2.608, -1.95, 14.778], [6.947, -6.559, 14.728], [2.047, -6.803, 15.295], [0.604, -2.418, 15.447], [3.39, -11.455, 15.368], [0.421, -5.917, 17.212], [0.218, -8.782, 16.813], [5.624, -10.66, 17.377], [-0.381, -12.297, 17.233], [4.853, -13.672, 17.154], [-7.592, -7.897, 17.717], [-4.278, -7.192, 17.699], [-2.54, -9.63, 16.66], [2.209, -11.011, 17.694], [-3.39, -12.902, 17.377], [1.949, -14.322, 17.16], [1.063, -18.478, 16.532], [-2.715, -4.412, 20.346], [-2.972, -7.531, 20.444], [2.89, -8.773, 20.488], [-3.441, -10.416, 19.527], [2.318, -11.975, 20.508], [1.921, -14.987, 20.345], [-6.541, -10.312, 20.345], [-0.169, -8.793, 20.305], [-1.097, -14.853, 20.319], [-0.753, -11.773, 20.237], [5.142, -13.29, 20.172], [-6.178, -7.22, 20.382], [0.033, -6.427, 23.311], [-0.383, -9.464, 23.311], [5.487, -10.983, 23.311], [-0.8, -12.502, 23.311], [5.071, -14.02, 23.311], [-6.254, -7.946, 23.311], [-3.006, -6.427, 23.311], [-3.423, -9.464, 23.311], [2.448, -10.983, 23.311], [-3.839, -12.502, 23.311], [2.031, -14.02, 23.311], [1.615, -17.058, 23.311], [-2.694, -4.149, 26.245], [-3.11, -7.186, 26.245], [2.76, -8.705, 26.245], [-3.527, -10.224, 26.245], [2.344, -11.742, 26.245], [1.927, -14.78, 26.245], [-6.566, -10.224, 26.245], [-0.279, -8.705, 26.245], [-1.112, -14.78, 26.245], [-0.696, -11.742, 26.245], [5.175, -13.261, 26.245], [-6.15, -7.186, 26.245]]}, "work_of_adhesion_is_capped": "The calculated work to part is larger than the metal's own work of cohesion, so the work of adhesion is the latter. The work to part is the interface's, and a margin of under about 0.1 J/m² doesn't settle which would break first.", "notes_on_the_results": {"warnings": ["The first layer's atoms have moved sideways against one another by 0.9 Å in rms, so that layer has turned or rearranged under the rest of the film, and the results are for that structure. In PET-MAD this placing takes 1.52 J/m² to part, against a median of 1.48 for all 16."]}, "run_times": ["search of a film's placings with PET-MAD (129 atoms): 164 s on 16 vCPUs (AMD EPYC).", "r²SCAN+rVV10 relaxation of a slab, 5 runs (48 to 129 atoms): 68 to 629 s each on 16 vCPUs (AMD EPYC)."]}